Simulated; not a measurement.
{"series": "CHC(O)O*, on the clean faces of conductors", "what_changes": "the face", "about": "These values are gathered from the members' own records, and the series may have further members that aren't given here. A pair of members is compared in the methods that have both. The methods disagree on it if two put it in opposite orders, each by more than any stated margin, and it's otherwise too close to tell if one is within that margin. Signs are counted likewise. A percentage is null where the mean size is within the margin. Agreement between methods doesn't show that they're right.", "quantities": [{"quantity": "the energy of 2 CH4(g) + 2 H2O(g) → CHC(O)O* + 5.5 H2(g), in eV", "methods_and_checks": ["Plane-wave PAW DFT. rev-vdW-DF2 made the structures and vibrations, from starts that learned potentials proposed, and r²SCAN+rVV10, optB88-vdW and RPBE are single points on those structures. optB88-vdW is close kin to rev-vdW-DF2, so their agreement shows little, and RPBE has no dispersion, so it binds large fragments too weakly. A star marks what is adsorbed. Each fragment is alone in its cell on a clean face, where a film that grows is crowded and rough. Energies are electronic, with no zero-point energy unless they say so. Against 9 binding energies of H, O and small molecules on Ru, Rh and Ir, derived from measurements, the mean absolute error was 0.33 eV (29% of the mean size) in rev-vdW-DF2, 0.49 (43%) in r²SCAN+rVV10, 0.33 (29%) in optB88-vdW and 0.29 (25%) in RPBE. In rev-vdW-DF2, all of them were too strong. RPBE's error is mostly that of NH₃ and two alkanes, which it binds too weakly or not at all. In rev-vdW-DF2, 7 differences between them of over 0.2 eV (0.61 on average) were 25% off, and 100% had the right sign. So rev-vdW-DF2 missed our pass mark (0.2 eV and 25%, with differences under 50% off and 85% right in sign). Trends between faces are barely tested. No measured case had a halogen, a precursor or a large ligand, or was on Mo or a compound."], "members": [{"member": "Cu(111)", "rev-vdW-DF2": 4.24, "r²SCAN+rVV10": 4.29, "optB88-vdW": 4.13, "RPBE": 5.38}, {"member": "Ir(100)", "rev-vdW-DF2": 2.2, "r²SCAN+rVV10": 2.37, "optB88-vdW": 2.12, "RPBE": 3.38}, {"member": "Ir(111)", "rev-vdW-DF2": 2.91, "r²SCAN+rVV10": 3.16, "optB88-vdW": 2.83, "RPBE": 3.99}, {"member": "Ir(211)", "rev-vdW-DF2": 2.37, "r²SCAN+rVV10": 2.46, "optB88-vdW": 2.33, "RPBE": 3.8}, {"member": "Pt(111)", "rev-vdW-DF2": 3.45, "r²SCAN+rVV10": 3.67, "optB88-vdW": 3.38, "RPBE": 4.54}, {"member": "Rh(100)", "rev-vdW-DF2": 2.52, "r²SCAN+rVV10": 2.71, "optB88-vdW": 2.41, "RPBE": 3.69}, {"member": "Rh(111)", "rev-vdW-DF2": 3.09, "r²SCAN+rVV10": 3.34, "optB88-vdW": 3.0, "RPBE": 4.16}, {"member": "Rh(211)", "rev-vdW-DF2": 2.49, "r²SCAN+rVV10": 2.59, "optB88-vdW": 2.41, "RPBE": 3.9}, {"member": "Ru(10-11)", "rev-vdW-DF2": 2.08, "r²SCAN+rVV10": 2.32, "optB88-vdW": 1.97, "RPBE": 3.26}, {"member": "Ru(10-15)", "rev-vdW-DF2": 1.73, "r²SCAN+rVV10": 1.82, "optB88-vdW": 1.73, "RPBE": 3.28}], "agreement": {"margin": 0.05, "all methods but RPBE": {"on_each_member's_sign": {"agree": 10, "disagree": 0}, "on_each_pair's_order": {"agree": 43, "disagree": 0, "too_close_to_tell": 2}}, "all methods": {"on_each_member's_sign": {"agree": 10, "disagree": 0}, "on_each_pair's_order": {"agree": 41, "disagree": 2, "too_close_to_tell": 2}}, "r²SCAN+rVV10 against rev-vdW-DF2": {"on_each_member's_sign": {"agree": 10, "disagree": 0}, "on_each_pair's_order": {"agree": 43, "disagree": 0, "too_close_to_tell": 2}, "mean_difference": 0.165, "mean_absolute_difference_as_percent_of_the_mean_size": 6.1, "mean_absolute_difference_in_changes_between_members_as_percent_of_their_mean_size": 10.6}, "optB88-vdW against rev-vdW-DF2": {"on_each_member's_sign": {"agree": 10, "disagree": 0}, "on_each_pair's_order": {"agree": 44, "disagree": 0, "too_close_to_tell": 1}, "mean_difference": -0.077, "mean_absolute_difference_as_percent_of_the_mean_size": 2.8, "mean_absolute_difference_in_changes_between_members_as_percent_of_their_mean_size": 4.5}, "RPBE against rev-vdW-DF2": {"on_each_member's_sign": {"agree": 10, "disagree": 0}, "on_each_pair's_order": {"agree": 42, "disagree": 1, "too_close_to_tell": 2}, "mean_difference": 1.23, "mean_absolute_difference_as_percent_of_the_mean_size": 45.4, "mean_absolute_difference_in_changes_between_members_as_percent_of_their_mean_size": 22.2}}}]}